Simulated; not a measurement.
{"formula": "C14H18N4O2", "space_group": "P-1", "property": "Bader charges", "method": {"name": "r²SCAN+rVV10, with Bader's analysis of the density", "program": "our DFT code", "known_error": "In our tests on over 100 crystals, our DFT code's and VASP's mean charges of an element differed by 0.01 e in the median, and by about 0.3 e at most, in perchlorates, where our DFT code's match a calculation with all the electrons."}, "notes": ["Sites are numbered by element in the order of the structure's list, and are given only where an element's atoms differ by 0.05 e or more.", "A Bader charge is not an oxidation state: in a salt it's usually smaller, and in an alloy it also counts how the atoms share the space.", "Our own script averages the atoms' charges, and gives any maximum of the density on a bond between two like atoms of a non-metal or metalloid to those atoms.", "The remaining notes are on the crystal's structure and ground state.", "In a crystal of molecules, the gap in r²SCAN+rVV10 was typically 35 to 45% narrower than by G₀W₀ in our tests."], "structure": {"cell": {"a": 7.964, "b": 8.558, "c": 10.671, "alpha": 80.77, "beta": 69.97, "gamma": 84.65}, "sites": [["C", "2i", 0.0015, 0.2156, 0.1429], ["C", "2i", 0.0213, 0.9552, 0.2878], ["C", "2i", 0.0873, 0.0528, 0.1638], ["C", "2i", 0.1027, 0.8059, 0.3061], ["C", "2i", 0.105, 0.3398, 0.9032], ["C", "2i", 0.1355, 0.9918, 0.5982], ["C", "2i", 0.2301, 0.9966, 0.061], ["C", "2i", 0.2479, 0.7521, 0.2039], ["C", "2i", 0.2505, 0.4059, 0.0272], ["C", "2i", 0.3102, 0.8472, 0.0804], ["C", "2i", 0.3203, 0.4777, 0.8969], ["C", "2i", 0.3706, 0.0562, 0.6904], ["C", "2i", 0.398, 0.8211, 0.625], ["C", "2i", 0.4851, 0.0276, 0.2873], ["H", "2i", 0.0064, 0.2847, 0.8779], ["H", "2i", 0.0308, 0.7258, 0.7676], ["H", "2i", 0.0362, 0.574, 0.6091], ["H", "2i", 0.0514, 0.7307, 0.4018], ["H", "2i", 0.1096, 0.8828, 0.5678], ["H", "2i", 0.1246, 0.793, 0.8748], ["H", "2i", 0.1628, 0.0837, 0.5109], ["H", "2i", 0.1955, 0.5058, 0.6604], ["H", "2i", 0.1991, 0.4456, 0.4433], ["H", "2i", 0.2817, 0.0706, 0.9648], ["H", "2i", 0.2911, 0.3123, 0.3526], ["H", "2i", 0.3086, 0.636, 0.2221], ["H", "2i", 0.2793, 0.4111, 0.1181], ["H", "2i", 0.3166, 0.1744, 0.7064], ["H", "2i", 0.3668, 0.7237, 0.5847], ["H", "2i", 0.4225, 0.8068, -0.0008], ["H", "2i", 0.392, 0.9914, 0.2456], ["H", "2i", 0.4275, 0.5591, 0.8539], ["O", "2i", 0.1663, 0.5535, 0.5793], ["O", "2i", 0.1914, 0.3938, 0.3697], ["N", "2i", 0.1125, 0.319, 0.0294], ["N", "2i", 0.2286, 0.4351, 0.8201], ["N", "2i", 0.2972, 0.9579, 0.6347], ["N", "2i", 0.4694, 0.1743, 0.3281]], "relaxed_in": "r²SCAN+rVV10", "starting_structure": "a measured one from the Crystallography Open Database"}, "values": {"mean_charges_e": {"C": 0.29, "H": 0.21, "O": -1.29, "N": -1.32}, "charges_of_unlike_sites_e": {"C1": 0.37, "C2": -0.03, "C3": -0.05, "C4": -0.05, "C5": 1.05, "C6": 0.35, "C7": -0.05, "C8": -0.05, "C9": 0.33, "C10": -0.05, "C11": 0.43, "C12": 0.33, "C13": 1.05, "C14": 0.43, "H1": 0.13, "H2": 0.08, "H3": 0.63, "H4": 0.08, "H5": 0.07, "H6": 0.07, "H7": 0.07, "H8": 0.62, "H9": 0.63, "H10": 0.06, "H11": 0.63, "H12": 0.09, "H13": 0.13, "H14": 0.12, "H15": 0.16, "H16": 0.06, "H17": 0.09, "H18": 0.09, "N1": -1.34, "N2": -1.29, "N3": -1.33, "N4": -1.3}, "mean_basin_volumes_Å3": {"C": 10.2, "H": 5.1, "O": 19.5, "N": 13.0}}, "ground_state": {"method": "r²SCAN+rVV10", "program": "our DFT code", "energy_above_hull_meV_per_atom": 167, "magnetic_order": "none"}, "notes_on_the_results": {"notes": ["The basins leave out 3% of the cell, where the density is under 0.001 electrons per bohr³.", "The remaining notes are on the crystal's structure and ground state.", "Its volume ends 5% smaller than in the measured structure from which it began. The calculation leaves out thermal and zero-point expansion."]}, "run_times": {"this_property": ["Our DFT code, r²SCAN+rVV10 single point with Bader charges (76 atoms, 72 k-points): 28 s on 16 vCPUs (AMD EPYC)."]}}